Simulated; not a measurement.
{"step": "SiHF3* → SiHF2* + F*", "face": "Rh(100)", "about": "Part of a network of reactions for the thermal atomic layer deposition of Rh on itself. The slab was cut from the crystal at rev-vdW-DF2's lattice (a = 3.811 Å), and is 7.6 Å thick, with its lowest 60% of atoms held. In rev-vdW-DF2 its surface energy is 14% above that of the lowest face that was tried, (111). In rev-vdW-DF2's tests of this slab with Cl, CO and an adatom, a finer k-mesh than the energies' moved an energy of adsorption by up to 0.01 eV (0.6%), a wider cell (where the site was the same) by 0.007 eV (0.4%), and more held layers by 0.02 eV (1.1%), where the percentages are of those energies' mean size.", "method": "Plane-wave PAW DFT in our DFT code. rev-vdW-DF2 made the structures and vibrations, from starts that learned potentials proposed, and r²SCAN+rVV10, optB88-vdW and RPBE are single points on those structures. optB88-vdW is close kin to rev-vdW-DF2, so their agreement shows little, and RPBE has no dispersion, so it binds large fragments too weakly. A star marks what is adsorbed. Each fragment is alone in its cell on a clean face, where a film that grows is crowded and rough. Energies are electronic, with no zero-point energy unless they say so. The slab is Rh80, with its lowest 48 atoms held, in a cell of 1.16 nm² by 25 Å, with a dipole correction. Its k-mesh is 2×2 shifted for structures and 3×3 for energies, which are extrapolated from a Gaussian smearing of 0.2 eV. Each energy had a search for lower electronic states. rev-vdW-DF2's also tested for a magnet, and the other methods have spin only where it found one. Wavenumbers are with the slab held still, so by the reduced mass the stretch of a bond to one of its atoms is too low, by up to about half where that atom is much the lighter. Reactants and products are each at their lowest found, and apart, from runs that aren't among those timed here. For a metal complex that any cycle doses, a whole silane, H2, O2, O3 and N2O, that is only among the forms in which it lands from the gas. Free molecules and solids were relaxed in rev-vdW-DF2 too, in cells and meshes of their own, and each method has one cutoff for them and the slab. Atoms count as bonded within 1.22 times the sum of their covalent radii plus 0.1 Å, and hollows of different stacking aren't told apart.", "search": "The learned potential PET-MAD began 18 scans and 40 guesses with the bonds half made, and refined the lowest. Another learned potential climbed from 32 copies of the lowest tops. DFT tried 1 of the lowest paths, and a lower one may exist. Moves between sites and conformers are taken to be faster than the step. One calculator jumped between all these structures, which is the likely cause of any warning on its trajectory's energy.", "known_errors": ["Against 15 barriers of small molecules on Ru, Rh, Ir and NiAl, derived from measurements (three are those of functionals that match molecular beams, one of them RPBE), the mean absolute error was 0.41 eV (46% of the mean size) in rev-vdW-DF2, 0.50 (55%) in r²SCAN+rVV10, 0.35 (39%) in optB88-vdW and 0.16 (18%) in RPBE. On average rev-vdW-DF2 put the 7 from the gas 0.56 eV (77%) too low, the 5 splittings on the surface 0.29 eV (31%) too low and the 3 recombinations 0.28 eV (22%) too high. In rev-vdW-DF2, 29 differences between them of over 0.2 eV (0.87 on average) were 58% off, and 86% had the right sign. So rev-vdW-DF2 missed our pass mark (0.2 eV and 25%, with differences under 50% off and 85% right in sign). RPBE met it. Trends between faces are barely tested. No measured case had a halogen, a precursor or a large ligand, or was on Mo or a silicide.", "A random 162 steps were searched again on PET-MAD alone, about three times as hard and from another seed. In rev-vdW-DF2 its top was over 0.1 eV lower (about 14% of a typical barrier) in 24, and that much higher in 11. Only 10 of the lower ones were converged saddles that lead to the products, and those were at most 0.5 eV lower.", "As a test of the program alone, VASP made r²SCAN+rVV10 single points on the same structures for 1099 steps of smaller fragments without spin. Its barriers differed from our DFT code's by a mean 0.004 eV (0.6% of their mean size), and by at most 0.03."], "outcome": "The top is a saddle that was converged on DFT's forces, with a negative curvature along its mode. DFT relaxations from its two sides gave the structures before and after it. Those could stop at 0.05 eV/Å, so either may be a shelf and no true minimum. It's the highest point of a path of several stages, not all of which DFT followed. The reactants are still whole on both sides of this saddle, so it only changes how they're bound. A further search went on from there towards the products, and its top lies 0.08 eV lower in rev-vdW-DF2.", "top_above_the_reactants_eV": {"rev-vdW-DF2": 0.73, "r²SCAN+rVV10": 0.63, "optB88-vdW": 0.73, "RPBE": 1.08, "range": "0.45 eV, 57% of their mean size (0.10 eV without RPBE)"}, "top_above_the_free_molecule_eV": {"rev-vdW-DF2": 0.52, "r²SCAN+rVV10": 0.29, "optB88-vdW": 0.44, "RPBE": 1.21, "range": "0.92 eV, 150% of their mean size (0.23 eV without RPBE)", "signs": "agree"}, "reaction_energy_eV": {"rev-vdW-DF2": 0.38, "r²SCAN+rVV10": 0.19, "optB88-vdW": 0.41, "RPBE": 0.73, "range": "0.54 eV, 126% of their mean size (0.22 eV without RPBE)", "signs": "agree"}, "rates": {"about": "By transition-state theory, at kT/h over the highest in free energy of the top and the two sides, with no tunnelling, diffusion or count of equivalent paths. Where two fragments meet, a constant is per site, and is to be multiplied by both coverages. The adsorbate's atoms vibrate harmonically on a rigid slab, with imaginary modes and those under 50 cm⁻¹ raised to that, which understates the entropy of what is loosely bound.", "°C": [200, 300, 400], "forward": {"rev-vdW-DF2_zero_point_change_to_the_top_eV": -0.04, "rev-vdW-DF2_prefactor_over_the_top_at_300_°C_per_s": "7.9e+11", "log10_rate_constant_per_s": {"rev-vdW-DF2": [4.6, 5.9, 6.8], "r²SCAN+rVV10": [5.6, 6.7, 7.5], "optB88-vdW": [4.5, 5.8, 6.7], "RPBE": [0.8, 2.7, 4.1], "range": [4.8, 4.0, 3.4], "range_without_RPBE": [1.1, 0.9, 0.8]}}, "backward": {"rev-vdW-DF2_zero_point_change_to_the_top_eV": 0.02, "rev-vdW-DF2_prefactor_over_the_top_at_300_°C_per_s": "3.7e+12", "log10_rate_constant_per_s": {"rev-vdW-DF2": [8.7, 9.4, 9.8], "r²SCAN+rVV10": [7.7, 8.6, 9.2], "optB88-vdW": [8.9, 9.6, 10.0], "RPBE": [8.6, 9.3, 9.8], "range": [1.2, 1.0, 0.8], "range_without_RPBE": [1.2, 1.0, 0.8]}}, "from_the_gas": {"about": "Of an ideal gas that is trapped at every collision, and then either leaves or takes this step, on 15 sites a nm².", "collisions_per_site_and_s_at_10_Pa": [8700.0, 7900.0, 7300.0], "log10_chance_per_collision": {"rev-vdW-DF2": [-8.8, -7.7, -6.8], "r²SCAN+rVV10": [-6.4, -5.7, -5.2], "optB88-vdW": [-7.9, -7.0, -6.3], "RPBE": [-16.2, -13.8, -12.1], "range": [9.8, 8.1, 6.9], "range_without_RPBE": [2.4, 2.0, 1.6]}}}, "in_rev-vdW-DF2": {"apart": {"SiHF3*": "no bond to the slab", "F*": "F to 2 Rh", "SiHF2*": "Si to 1 Rh"}, "along_the_path": {"before": {"eV_against_the_top_on_the_structures_mesh": -0.69, "parting_Si2–F5_Å": 1.59, "bonded": "no bond to the slab"}, "top": {"eV_against_the_top_on_the_structures_mesh": 0.0, "parting_Si2–F5_Å": 1.67, "bonded": "Si to 1 Rh"}, "after": {"eV_against_the_top_on_the_structures_mesh": -0.15, "parting_Si2–F5_Å": 1.77, "bonded": "F to 1 Rh (×2); Si to 1 Rh"}}, "at_the_top": {"bonds_to_the_slab_Å": {"Si2–Rh(s)": [2.68]}, "own_bonds_Å": {"F1–Si2": 1.67, "Si2–H3": 1.48, "Si2–F4": 1.62, "Si2–F5": 1.67}, "bader_charge_e": -0.26, "bader_charges_e": {"F1": -0.85, "Si2": 2.93, "H3": -0.62, "F4": -0.86, "F5": -0.85}, "work_function_eV": {"clean": 5.37, "with_it": 5.52}, "d_band_centre_of_the_bonded_atoms_when_clean_eV": -1.7, "largest_move_of_a_slab_atom_Å": 0.03, "wavenumbers_cm-1": "153i 29 35 48 69 137 191 288 308 577 732 751 800 983 2204", "structure_Å": "F1 0.00 0.00 2.35; Si2 -0.36 -1.60 2.64; H3 0.18 -1.61 4.01; F4 -1.98 -1.60 2.69; F5 0.00 -3.21 2.35; Rh(s) 0.01 -1.60 -0.02"}}, "notes": ["SiHF3* is taken as it lands from the gas, with no full bond from its Si to the slab. A form with one may be much lower, and may be the one in which it lands on another face.", "In RPBE the reactant lies above the free molecule at this structure, so that method's rates here mean little."], "doubts": ["Some of these results are doubtful; see the notes after them."], "notes_on_the_results": {"doubts": ["On PET-MAD the molecule broke as it landed in 85 of 112 tries, so it probably also has a faster way to split than this one."]}, "run_times": ["a search for a fragment's poses with the learned potential PET-MAD (85 atoms): 728 s on 16 vCPUs (Intel Xeon).", "a search for a step's saddles with the learned potential PET-MAD, 2 runs (85 atoms): 1,484 to 3,951 s each on 16 vCPUs (AMD EPYC, Intel Xeon).", "rev-vdW-DF2 search for a saddle and its ends in our DFT code, with the learned potential PET-MAD choosing the steps, 2 runs (85 atoms): 932 to 1,045 s each on 16 vCPUs (AMD EPYC).", "rev-vdW-DF2 relaxation of a slab in our DFT code (80 atoms): 67 s on 16 vCPUs (Intel Xeon).", "rev-vdW-DF2 single point on a slab in our DFT code, with a search for lower electronic states, 3 runs (80 to 85 atoms): 36 to 716 s each on 16 vCPUs (AMD EPYC, Intel Xeon).", "r²SCAN+rVV10 single point on a slab in our DFT code, with a search for lower electronic states, 2 runs (80 to 85 atoms): 157 to 280 s each on 16 vCPUs (AMD EPYC).", "optB88-vdW single point on a slab in our DFT code, with a search for lower electronic states, 2 runs (80 to 85 atoms): 100 to 129 s each on 16 vCPUs (Intel Xeon).", "RPBE single point on a slab in our DFT code, with a search for lower electronic states, 2 runs (80 to 85 atoms): 147 to 153 s each on 16 vCPUs (Intel Xeon).", "searches for saddles and their ends with a learned potential, and not DFT (85 atoms): 11 s on one shared H100.", "rev-vdW-DF2 force constants of an adsorbate by finite differences in our DFT code (85 atoms): 1,111 s on 16 vCPUs (Intel Xeon)."]}